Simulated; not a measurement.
{"formula": "CaWO4", "space_group": "I4_1/a", "property": "the optical frequencies, with the atoms that move in each", "method": {"name": "lattice dynamics at Γ, starting from the crystal as relaxed in r²SCAN+D3", "program": "our DFT code", "run_in": "r²SCAN+D3", "as_run": ["Our DFT code calculated the vibrations at Γ by perturbation theory in r²SCAN+D3, for the relaxed crystal."], "in_general": "The harmonic frequencies at the zone centre of the primitive cell are calculated in the ground state's own method and magnetic order, for a metal or an insulator. They leave out the longitudinal shift, anharmonicity and the rest of the zone, so they can't show that a crystal is stable. Against 15 or more crystals' measurements, r²SCAN's and HSE06's highest frequency was typically 2 or 3% off, more if soft. Our DFT code gives the force constants, or VASP the forces on displaced atoms, from which our own scripts take them. The scripts impose the crystal's symmetry and the acoustic sum rule, and find the modes."}, "notes": ["Our DFT code calculated the vibrations at Γ by perturbation theory in r²SCAN+D3, for the relaxed crystal."], "structure": {"origin_choice": 2, "cell": {"a": 5.221, "c": 11.277}, "sites": [["Ca", "4a", 0, 0.25, 0.125], ["W", "4b", 0, 0.25, 0.625], ["O", "16f", 0.1554, 0.0086, 0.7114]], "relaxed_in": "r²SCAN+D3", "starting_structure": "a measured one from the Crystallography Open Database"}, "values": {"lowest_optical_vibration_at_Γ_in_cm⁻¹": 84, "highest_vibration_at_Γ_without_the_longitudinal_shift_in_cm⁻¹": 928}, "notes_on_the_results": {"notes": ["Optical vibrations at Γ in cm⁻¹, each with the element that has the largest share of its kinetic energy: 84 (84% W), 121 (×2, 81% W), 144 (×2, 95% O), 180 (55% Ca), 201 (×2, 92% Ca), 208 (×2, 82% Ca), 221 (100% O), 230 (94% Ca), 242 (69% O), 272 (100% O), 286 (×2, 92% O), 312 (×2, 90% O), 336 (100% O), 338 (95% O), 408 (97% O), 412 (×2, 97% O), 442 (97% O), 449 (100% O), 788 (91% O), 797 (×2, 88% O), 803 (×2, 89% O), 843 (87% O), 922 (100% O), 928 (100% O). In a polar crystal these are the transverse frequencies.", "Each element's frequency in cm⁻¹, if one of its atoms moved in every primitive cell, all in step, with the other atoms held, as a root mean square over sites and directions: Ca 208, W 298 and O 533. The root mean square of all the frequencies at Γ, with the three acoustic ones as zero, is 460 cm⁻¹."]}, "run_times": {"this_calculation": ["Our DFT code, r²SCAN+D3 DFPT Γ-point phonons with their ground state (12 atoms, 75 k-points): 2.7 min on 16 vCPUs (Intel Xeon)."]}}